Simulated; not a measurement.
{"formula": "Ni2FeGa", "space_group": "Fm-3m", "property": "plasma frequency and Fermi velocity", "method": {"name": "r²SCAN", "program": "The DFT code and BoltzTraP2 26.3.1", "known_error": "In our tests on 28 metals, its plasma frequencies missed the measured ones by 13% in the median and were mostly too high, most of all in the magnets Fe and FeSn, at 1.7 and 2.6 times the measured."}, "notes": ["BoltzTraP2 interpolated the bands from 145 irreducible k-points. The sums over the Fermi surface are at 300 K, without spin–orbit coupling. The plasma frequency is Drude's, unscreened. All electrons are taken to have one mean free path λ, which isn't calculated. Correlations that make electrons heavier are left out.", "These are the figures of the magnetic order that is given, and can change much with that order.", "The remaining notes are on the crystal's structure and ground state.", "r²SCAN puts the magnetic metals Cr, Fe and Co too low in energy beside many of their compounds, so one that has been made can seem unstable, most of all where that element is among its competing phases.", "r²SCAN can give a metal moments that are too large, or that the real one lacks, and can choose the wrong order."], "structure": {"cell": {"a": 5.708}, "sites": [["Ni", "8c", 0.25, 0.25, 0.25], ["Fe", "4a", 0, 0, 0], ["Ga", "4b", 0.5, 0.5, 0.5]], "relaxed_in": "r²SCAN", "starting_structure": "a calculated one from the Open Quantum Materials Database"}, "values": {"plasma_frequency_eV": 6.45, "rms_fermi_velocity_1e5_m_per_s": 4.38, "resistivity_times_mean_free_path_1e-16_ohm_m2": 6.89, "spin_polarisation_of_current_percent": 64}, "ground_state": {"method": "r²SCAN", "program": "dft", "energy_above_hull_meV_per_atom": 29, "magnetic_order": "ferromagnetic"}, "notes_on_the_results": {"notes": ["The mean plasma frequency is 5.84 eV for the majority spin and 2.75 eV for the minority spin, which add in squares. In these sums the two spins have 0.18 and 0.78 states per eV and atom, with root-mean-square velocities of 9.14 and 2.07 × 10⁵ m/s. With one relaxation time, the current's spin polarisation is 64%, in favour of the majority spin."]}, "run_times": {"this_property": ["r²SCAN single point with band energies, 3 runs (4 atoms, 17×17×17 k-mesh, spin-polarised): from 15 s (bands at 72 k-points) to 24 s (bands at 320 k-points) on 4 vCPUs (AMD EPYC), summing to 55 s.", "BoltzTraP2, band interpolation and Boltzmann transport, 2 runs (4 atoms, 7 bands): 15 s (72 irreducible k-points) and 16 s (145 irreducible k-points) on 4 vCPUs (AMD EPYC).", "Together these used 5.7 vCPU-minutes."]}}